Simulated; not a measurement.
{"formula": "Rh6Ga5Si", "space_group": "Immm", "property": "relaxed structure and formation energy", "method": {"name": "r²SCAN", "program": "dft", "known_error": "On alloys and other crystals with few anions or none in our tests, it missed measured formation enthalpies by 0.05 eV per atom and volumes by 1.5% on average. Its competing phases and elements may have used any of our builds. Put on one zero, their energies agreed within 0.13 meV per atom in nine of ten, but about one magnetic run in fifty ended in another state."}, "notes": ["A learned potential took the relaxation's first steps, and DFT finished it. No distortion of lower symmetry was looked for, except any that an order of spins or orbitals brings, so the crystal may be unstable against one.", "The hull is built from a list of measured and predicted phases of these elements, in the same method. Most of those were relaxed by a learned potential and then loosely by DFT, which in a few left the potential's cell as it was.", "In our tests the cohesive energies of 22 transition metals missed by 0.4 eV per atom on average, and a compound carries its elements' errors in proportion.", "The states at the Fermi level are averaged over about 0.1 eV.", "A label such as Rh1 counts that element's sites, in the structure's order.", "The formation energy is relative to fcc Rh, α-Ga and diamond Si.", "Our list of phases has no other structure of this formula, so none was compared."], "structure": {"cell": {"a": 4.113, "b": 6.359, "c": 12.325}, "sites": [["Rh", "4g", 0, 0.2673, 0], ["Rh", "8l", 0, 0.2414, 0.3368], ["Ga", "2b", 0, 0.5, 0.5], ["Ga", "4i", 0, 0, 0.1626], ["Ga", "4j", 0.5, 0, 0.3274], ["Si", "2c", 0.5, 0.5, 0]], "relaxed_in": "r²SCAN", "before_relaxation": {"source": "a calculated one from the Alexandria database", "space_group": "Immm", "cell": {"a": 4.165, "b": 6.391, "c": 12.52}, "sites": [["Rh", "4g", 0, 0.2663, 0], ["Rh", "8l", 0, 0.2419, 0.3369], ["Ga", "2b", 0, 0.5, 0.5], ["Ga", "4i", 0, 0, 0.163], ["Ga", "4j", 0.5, 0, 0.3276], ["Si", "2c", 0.5, 0.5, 0]]}}, "values": {"formation_energy_eV_per_atom": -0.706, "energy_above_hull_meV_per_atom": 42, "cohesive_energy_eV_per_atom": 5.0, "band_gap_eV": 0.0, "states_at_fermi_level_per_eV_per_atom": 0.32, "unenhanced_sommerfeld_coefficient_mJ_per_K2_per_mol_of_atoms": 0.76, "density_g_per_cm3": 10.24, "volume_Å3_per_atom": 13.43, "magnetic_order": "none", "dimensions_of_bonding": 3, "is_polar": false, "nearest_neighbours_Å": {"Rh–Si": 2.53, "Rh–Ga": 2.57}, "neighbours": {"Rh1": "2 Si at 2.53 Å, 6 Ga (2 at 2.59, 2 at 2.63 and 2 at 2.67 Å) and 5 Rh (4 at 2.88 and 1 at 2.96 Å)", "Rh2": "1 Si at 2.53 Å, 7 Ga at 2.57 to 2.64 Å and 5 Rh (2 at 2.88, 2 at 2.97 and 1 at 3.07 Å)", "Ga1": "8 Rh (4 at 2.60 and 4 at 2.67 Å) and 4 Ga at 2.87 Å", "Ga2": "8 Rh (6 at 2.63 and 2 at 2.64 Å) and 4 Ga (2 at 2.87 and 2 at 2.89 Å)", "Ga3": "8 Rh (4 at 2.57, 2 at 2.59 and 2 at 2.61 Å), 2 Ga at 2.89 Å and 2 Si at 2.96 Å", "Si": "8 Rh at 2.53 Å and 4 Ga at 2.96 Å"}, "lowest_mixture_of_other_formulas": [{"formula": "RhGa", "space_group": "Pm-3m", "share_of_atoms": 0.833, "formation_energy_eV_per_atom": -0.727, "structure_is_from": "the Materials Project"}, {"formula": "RhSi", "space_group": "Pnma", "share_of_atoms": 0.167, "formation_energy_eV_per_atom": -0.846, "structure_is_from": "the Materials Project"}], "energy_above_that_mixture_meV_per_atom": 42}, "notes_on_the_results": {"notes": ["No lower state came from starting with parallel spins."]}, "run_times": {"relaxation_and_ground_state": ["The learned potential PET-MAD, first guess at the structure, which DFT may not use (12 atoms): 23 s on 4 vCPUs (AMD EPYC).", "r²SCAN single point, 5 runs (12 atoms): from 12 s (192 k-points, light settings) to 27 s (540 k-points) on 4 vCPUs (AMD EPYC), summing to 87 s.", "r²SCAN relaxation, 2 runs (12 atoms, 5 steps): 9 s (243 k-points) and 11 s (540 k-points) on 16 vCPUs (AMD EPYC).", "r²SCAN single point with band energies (12 atoms, 288 k-points, bands at 210 k-points): 13 s on 16 vCPUs (AMD EPYC).", "Together these used 16 vCPU-minutes."]}}